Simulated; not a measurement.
{"formula": "Tl3TbBi2Se6", "space_group": "C2/m", "property": "effective masses", "method": {"name": "r²SCAN+rVV10 without spin–orbit coupling or phonons, as the bare bands' conductivity masses, averaged over each edge's carriers at 300 K", "program": "Our DFT code and BoltzTraP2 26.3.1", "known_error": "We have no test with 4f electrons in the core, and in our tests on two lead chalcogenides, of whose gaps spin–orbit coupling takes much, masses without it were about four times the measured ones or more."}, "notes": ["A carrier's mass is the harmonic mean over directions.", "The distance to the next band is the least at one k-point, among the states within 0.1 eV of the edge.", "Spin–orbit coupling on its heavy atoms can change the masses markedly.", "Real 4f levels, which are left out, can lie within the gap, and then take the place of a band edge.", "Coordinates of k are in the reciprocal axes of the conventional cell.", "The remaining notes are on the crystal's structure and ground state.", "Tb is calculated as trivalent, with its 4f electrons held in the core, so their moment and levels are left out. Its PAW file is pslibrary's, regenerated with an added f projector that was set by agreement with VASP.", "Without spin–orbit coupling, the gap in r²SCAN+rVV10 of a compound of Pb, Bi or Po can be far wider than the real one, as it is in PbTe and Bi₂Te₃.", "With spin–orbit coupling a gap in r²SCAN+rVV10 is usually too narrow, so it needn't be nearer the real one than the gap without.", "The ground state's values with spin–orbit coupling are our DFT code's without it, plus the changes that VASP finds in r²SCAN, since our DFT code can't add it with our PAW files that hold 4f electrons in the core."], "caution": "Some of these results are doubtful; see the notes after them.", "structure": {"cell": {"a": 7.31, "b": 12.659, "c": 7.971, "beta": 107.8}, "sites": [["Tl", "2a", 0, 0, 0], ["Tl", "4g", 0, 0.3328, 0], ["Tb", "2d", 0, 0.5, 0.5], ["Bi", "4h", 0, 0.1665, 0.5], ["Se", "4i", 0.2442, 0, 0.7135], ["Se", "8j", 0.2348, 0.3365, 0.7138]], "relaxed_in": "r²SCAN+rVV10", "starting_structure": "a calculated one from the Alexandria database"}, "values": {"electron_mass_mₑ": 0.25, "electron_masses_by_direction_mₑ": {"at 12° from [10−1]": 0.16, "along b": 0.32, "at 17° from [101]": 0.42}, "electron_density_of_states_mass_mₑ": 0.29, "effective_density_of_conduction_states_at_300_K_per_cm3": 3.9e+18, "conduction_bottom_at": "zone-boundary point k = (0, 1, 0)", "distance_to_the_next_conduction_band_eV": 0.78, "hole_mass_mₑ": 0.8, "hole_masses_by_direction_mₑ": {"at 8° from c": 0.52, "at 8° from the normal to the bc plane": 0.98, "along b": 1.2}, "hole_density_of_states_mass_mₑ": 1.0, "effective_density_of_valence_states_at_300_K_per_cm3": 2.5e+19, "valence_top_at": "zone-boundary point k = (0, 0, 0.5)", "distance_to_the_next_valence_band_eV": 0.76}, "ground_state": {"method": "r²SCAN+rVV10", "program": "our DFT code", "energy_above_hull_meV_per_atom": 3, "magnetic_order_without_4f_moments": "none"}, "notes_on_the_results": {"notes": ["Spin–orbit coupling, which is left out, may take much of so narrow a gap or invert it, which would make these masses false.", "The remaining notes are on the crystal's structure and ground state.", "The ground state's band edges weren't searched for again with spin–orbit coupling, so its gap with that may be too wide."]}, "run_times": {"this_property": ["Our DFT code, r²SCAN+rVV10 single point with band energies, 6 runs (12 atoms, 24 k-points): from 12 s (bands at 53 k-points) to 23 s (bands at 320 k-points) on 16 vCPUs, summing to 96 s.", "BoltzTraP2, band interpolation and Boltzmann transport (12 atoms, 2 bands, 771 irreducible k-points): 20 s on 4 vCPUs (AMD EPYC).", "Together these used 27 vCPU-minutes."]}}